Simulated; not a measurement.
{"formula": "TlMgF3", "space_group": "Pm-3m", "property": "spin–orbit splittings at the band edges", "method": {"name": "r²SCAN with spin–orbit coupling", "program": "dft", "known_error": "In our tests on 11 semiconductors with no atom heavier than tellurium, r²SCAN's split-off energies were typically 5% under the measured ones (in Carrier and Wei, arXiv:cond-mat/0403409), while its gaps are usually too narrow, and its spin splittings have had only one test against measurement (Sakano et al., arXiv:1205.3005)."}, "notes": ["The bands, and so the gap, were made self-consistent with spin–orbit coupling, with no atom moved.", "The crystal has an inversion, which with time reversal keeps every level twofold, so no band's spins are split.", "The remaining notes are on the crystal's structure and ground state.", "Without spin–orbit coupling, the gap in r²SCAN of a halide of Tl or Pb is typically about 10% too narrow.", "With spin–orbit coupling a gap in r²SCAN is usually too narrow, so it needn't be nearer the real one than the gap without."], "values": {"r²SCAN_gap_without_the_coupling_eV": 4.65, "r²SCAN_gap_with_the_coupling_eV": 4.41, "valence_top_at": "M", "conduction_bottom_at": "X", "valence_spin_splitting_meV": 0, "valence_spin_splitting_coefficient_α_eV_Å": 0, "conduction_spin_splitting_meV": 0, "conduction_spin_splitting_coefficient_α_eV_Å": 0}, "structure": {"cell": {"a": 4.08}, "sites": [["Tl", "1a", 0, 0, 0], ["Mg", "1b", 0.5, 0.5, 0.5], ["F", "3c", 0, 0.5, 0.5]], "relaxed_in": "r²SCAN", "starting_structure": "a calculated one from the Materials Project"}, "ground_state": {"method": "r²SCAN", "program": "dft", "energy_above_hull_meV_per_atom": 0, "magnetic_order": "none"}, "notes_on_the_results": {"notes": ["Without the coupling, neither edge is a threefold level that lies clear of the other bands, so no split-off energy is given."]}, "run_times": {"this_property": ["r²SCAN+SOC single point with band energies (5 atoms, 128 k-points, with a search for the band edges over many further k-points): 10 s on 4 vCPUs (Intel Xeon)."]}}